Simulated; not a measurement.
{"formula": "V3Mo2Cr", "space_group": "Cmmm", "property": "relaxed structure and formation energy", "method": {"name": "r²SCAN", "program": "dft", "known_error": "On magnetic metals in our tests, it missed measured formation enthalpies by 0.08 eV per atom and volumes by 2% on average. Its competing phases and elements may have used any of our builds. Put on one zero, their energies agreed within 0.13 meV per atom in nine of ten, but about one magnetic run in fifty ended in another state."}, "notes": ["A learned potential took the relaxation's first steps, and DFT finished it. No distortion of lower symmetry was looked for, except any that an order of spins or orbitals brings, so the crystal may be unstable against one.", "The hull is built from a list of measured and predicted phases of these elements, in the same method. Most of those were relaxed by a learned potential and then loosely by DFT, which in a few left the potential's cell as it was.", "In our tests the cohesive energies of 22 transition metals missed by 0.4 eV per atom on average, and a compound carries its elements' errors in proportion.", "The states at the Fermi level are averaged over about 0.1 eV.", "A label such as V1 counts that element's sites, in the structure's order.", "The formation energy is relative to bcc V, bcc Mo and antiferromagnetic bcc Cr.", "Our list of phases has no other structure of this formula, so none was compared.", "r²SCAN puts the magnetic metals Cr, Fe and Co too low in energy beside many of their compounds, so one that has been made can seem unstable, most of all where that element is among its competing phases. In our tests, the formation energies of CoSb, Co₂P, Zr₂Co, HfCo₂, FeGe, FeSi and Cr₃Si lay about 0.1 to 0.2 eV per atom above measured ones, but those of Pt's alloys with Cr or Fe (CrPt₃, FePt, FePt₃ and Fe₃Pt) lay about as far below.", "r²SCAN can give a metal moments that are too large, or that the real one lacks, and can choose the wrong order."], "values": {"formation_energy_eV_per_atom": -0.058, "energy_above_hull_meV_per_atom": 42, "cohesive_energy_eV_per_atom": 4.85, "band_gap_eV": 0.0, "states_at_fermi_level_per_eV_per_atom": 0.79, "unenhanced_sommerfeld_coefficient_mJ_per_K2_per_mol_of_atoms": 1.87, "density_g_per_cm3": 7.93, "volume_Å3_per_atom": 13.85, "magnetic_order": "antiferromagnetic", "kind_of_order_is_decided_in_this_method": true, "net_moment_μB_per_formula_unit": 0.0, "dimensions_of_bonding": 3, "is_polar": false, "nearest_neighbours_Å": {"V–Cr": 2.57, "V–Mo": 2.61}, "neighbours": {"V1": "6 Mo (2 at 2.61 and 4 at 2.63 Å), 2 Cr at 2.64 Å and 6 V (1 at 3.00, 4 at 3.03 and 1 at 3.07 Å)", "V2": "3 Cr (1 at 2.57 and 2 at 2.61 Å), 5 Mo (2 at 2.62, 2 at 2.63 and 1 at 2.64 Å) and 6 V (3 at 3.00, 2 at 3.03 and 1 at 3.07 Å)", "Mo1": "8 V (4 at 2.63 and 4 at 2.64 Å) and 6 Mo (4 at 3.02 and 2 at 3.03 Å)", "Mo2": "8 V (4 at 2.61 and 4 at 2.62 Å), 2 Mo at 3.03 Å and 4 Cr at 3.05 Å", "Mo3": "8 V (2 at 2.62 and 6 at 2.63 Å), 4 Mo at 3.02 Å and 2 Cr at 3.03 Å", "Cr": "8 V (2 at 2.57, 4 at 2.61 and 2 at 2.64 Å), 2 Cr at 2.97 Å and 4 Mo (2 at 3.03 and 2 at 3.05 Å)"}, "lowest_mixture_of_other_formulas": [{"formula": "V3Mo2", "space_group": "R-3m", "share_of_atoms": 0.833, "formation_energy_eV_per_atom": -0.121, "structure_is_by_analogy": true}, {"formula": "Cr", "share_of_atoms": 0.167}], "energy_above_that_mixture_meV_per_atom": 42}, "structure": {"cell": {"a": 4.268, "b": 12.835, "c": 6.068}, "sites": [["V", "4k", 0, 0, 0.2527], ["V", "8n", 0, 0.3323, 0.2532], ["Mo", "2b", 0.5, 0, 0], ["Mo", "2c", 0.5, 0, 0.5], ["Mo", "4i", 0, 0.1667, 0], ["Cr", "4j", 0, 0.1693, 0.5]], "relaxed_in": "r²SCAN", "before_relaxation": {"source": "a calculated one from the Alexandria database", "space_group": "Cmmm", "cell": {"a": 4.279, "b": 12.83, "c": 6.054}, "sites": [["V", "4k", 0, 0, 0.2549], ["V", "8n", 0, 0.3306, 0.2581], ["Mo", "2b", 0.5, 0, 0], ["Mo", "2c", 0.5, 0, 0.5], ["Mo", "4i", 0, 0.1665, 0], ["Cr", "4j", 0, 0.1693, 0.5]]}}, "run_times": {"relaxation_and_ground_state": ["The learned potential PET-OMat, first guess at the structure, which DFT may not use (12 atoms): 6 s on 4 vCPUs (AMD EPYC).", "r²SCAN single point, 2 runs (12 atoms, spin-polarised): 50 s (72 k-points) and 96 s (162 k-points, light settings) on 4 vCPUs (AMD EPYC).", "r²SCAN single point, 13 runs (spin-polarised, light settings): from 66 s (24 atoms, 96 k-points) to 3.9 min (12 atoms, 192 k-points) on 16 vCPUs (AMD EPYC), summing to 24 min.", "r²SCAN relaxation, 8 runs: from 9 s (12 atoms, 216 k-points, 6 steps) to 96 s (24 atoms, 288 k-points, spin-polarised, 5 steps) on 16 vCPUs (AMD EPYC), summing to 5.0 min.", "r²SCAN single point, 20 runs (12 atoms, light settings): from 13 s (192 k-points) to 54 s (192 k-points, spin-polarised) on 4 vCPUs (AMD EPYC), summing to 11 min.", "r²SCAN single point, 35 runs (spin-polarised): from 10 s (12 atoms, 192 k-points, light settings) to 66 s (24 atoms, 96 k-points, light settings) on 16 vCPUs (AMD EPYC), summing to 15 min.", "r²SCAN relaxation, 2 runs (12 atoms, 192 k-points, spin-polarised, 11 steps): 5.7 to 6.6 min each on 16 vCPUs (AMD EPYC).", "r²SCAN single point with band energies (24 atoms, 288 k-points, bands at 140 k-points, spin-polarised): 99 s on 16 vCPUs (AMD EPYC).", "Together these used 16 vCPU-hours."]}}